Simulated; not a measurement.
{"formula": "HfNi4P2", "space_group": "P4_2/mnm", "property": "dilute substitutional solute", "of": {"solute": "S"}, "method": {"name": "r²SCAN supercell, relaxed in a fixed cell and corrected for its strain", "program": "dft", "known_error": "In pure non-magnetic metals, plain r²SCAN missed 22 measured heats of solution by 0.13 eV on average and up to 0.5, 32 changes of volume by 0.6 Å³ and up to 3.8, with transition metals' the worst, and 18 bindings with a vacancy by 0.07 eV and up to 0.2, and all three heats at saturation were 0.3 to 0.7 eV too high; no compound was checked."}, "notes": ["One atom of S took the place of one of P or Ni or Hf in a supercell of 56 atoms that repeats every 9.7 Å, and the atoms were relaxed in the fixed cell. Each of three unlike sites was calculated.", "The values leave out spin–orbit coupling."], "caution": "Some of these results are doubtful; see the notes after them.", "values": {"replaces": "P", "heat_of_solution_from_its_element_eV": -0.89, "chemical_potential_of_the_replaced_atom_for_that_heat_from_its_element_eV": -1.81, "heat_of_solution_at_saturation_eV": 0.82, "change_of_volume_Å3_per_solute_atom": 0.3}, "structure": {"cell": {"a": 6.874, "c": 3.53}, "sites": [["Hf", "2a", 0, 0, 0], ["Ni", "8i", 0.1672, 0.5833, 0], ["P", "4f", 0.2805, 0.2805, 0]], "relaxed_in": "r²SCAN", "starting_structure": "a calculated one from the Materials Project"}, "ground_state": {"method": "r²SCAN", "program": "dft", "energy_above_hull_meV_per_atom": 0, "magnetic_order": "none"}, "notes_on_the_results": {"notes": ["Its heat of solution on P is −0.89 eV, counted from orthorhombic S₈ (space group Fddd), so dissolving it gives off heat. That is for the growth of the host that favours the solute most, with a chemical potential, counted from the element at 0 K, of −1.81 eV for P, in equilibrium with elemental Ni and solid HfNi₃ from the Materials Project. The heat would be 1.95 eV on Ni and 2.17 eV on Hf, in the growth that favours each. So those differences needn't be site preferences. The S prefers the site of P to that of Ni by 3.18 eV where the host is grown poorest in P, the site of P to that of Ni by 2.02 eV where it is poorest in Ni, and the site of P to that of Ni by 2.38 eV where it is poorest in Hf. At saturation the heat on P is 0.82 eV, with chemical potentials, counted from the elements at 0 K, of −1.65 eV for S and −1.75 eV for P, in equilibrium with elemental Ni and solid HfS₂ from the Materials Project. The higher the heat at saturation, the less dissolves.", "With the S on P, relaxing moves the nearest atoms: 6 Ni by 0.02 Å outwards. The S stays on the site, and as nearest neighbours has 6 Ni at 2.22 to 2.28 Å. By the cell's stress and the host's bulk modulus, each atom of S would swell the crystal by 0.3 Å³, or 2% of a mean atom's volume. This state has no moments, and no run started with one on the solute.", "On Ni the S would change the volume by +8.2 Å³, ends 0.60 Å off the site, and has 5 Ni at 2.10 to 2.25 Å and 1 P at 2.49 Å. On Hf it would change the volume by +5.1 Å³, ends 0.89 Å off the site, and has 1 P at 2.23 Å and 4 Ni at 2.29 Å.", "No site between the atoms was calculated. Each cell was relaxed again after the S had been pushed 0.3 Å off its place, so that no symmetry could hold it. That lowered the cell's energy by 1.42 eV for the lone S on Hf, and the results above are for that form. A lower form may still have been missed. Zero-point motion and the entropy of vibrations are left out."]}, "run_times": {"this_property": ["Choice of a supercell: 2 s on 16 vCPUs (AMD EPYC).", "r²SCAN single point, 10 runs: from 13 s (14 atoms, 800 k-points) to 5.0 min (56 atoms, 200 k-points) on 16 vCPUs (AMD EPYC), summing to 18 min.", "r²SCAN single point (14 atoms, 800 k-points): 31 s on 4 vCPUs (AMD EPYC).", "r²SCAN relaxation in a fixed cell, 10 runs (56 atoms, 3×3×3 k-mesh): from 24 s (4 steps) to 1.7 min (5 steps) on 16 vCPUs (AMD EPYC), summing to 11 min.", "Together these used 7.7 vCPU-hours.", "Its runs, timed or not, include those on the perfect crystal, but not any shared ones behind its elements' energies and its competing phases."]}}